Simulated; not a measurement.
{"material": "monolayer α-In₂Se₃ (tetrahedral In down) on Mo(100)", "family": "contacts to monolayer semiconductors", "design": {"channel": "tetra-down-In2Se3", "contact": "Mo", "face": "(100)"}, "system": "monolayer α-In₂Se₃ (tetrahedral In down) on Mo(100)", "channel": "α-In₂Se₃ (tetrahedral In down)", "contact": "Mo", "contact_structure": "bcc", "contact_face": "(100)", "method": "One unstrained sheet on a slab of the contact, relaxed in r²SCAN+rVV10 by our DFT code, with 0.1 eV of Gaussian smearing, from a structure that the learned potential PET-MAD had chosen and relaxed. The free sheet's HSE06 band edges, with spin–orbit shifts from r²SCAN in VASP, are placed by the electrostatic potential at the sheet's innermost atoms. The values are the cells' weighted mean.", "check_against_measurements": {"summary": "Against published spectra of 18 monolayers on clean conductors (such as those of Bruix et al.), hole barriers were 0.20 eV off (root mean square, and 0.64 at worst), and the change from one channel to another 0.13 eV off, while three monolayer transistors' electron barriers (Xing et al. and Liu et al.) were 0.16 to 0.63 eV under the calculated ones. The change from one contact to another is much less sure: in those spectra it was 0.23 eV off, no better than predicting no change (0.20), and in devices, mostly of thicker flakes that were calculated as one sheet, it was 0.34 eV off against 0.42, a gain that rests on one laboratory's series, with only 5 of 14 large calculated changes measured at half their size or more. One more measured contact gave no result, as its relaxation didn't settle. A later comparison, with one spectrum each of MoSSe, WSSe, PtTe₂, phosphorene, arsenene and PbI₂ (such as that of Sakano et al.), was worse: their hole barriers were 0.38 eV off (0.73 for phosphorene), and a change of channel 0.41 eV, against 0.73 for predicting none. Beyond those, only the dichalcogenides of Mo and W, PtSe₂, InSe and GaSe were compared. The other properties, the metallic compounds and most of the other contacts weren't.", "properties": {"electron barrier": {"bar": "missed, with an error of 0.23 eV in a change of contact in spectra, against 0.20 for predicting no change, though it met the bar in devices and, over all the spectra, for a change of channel", "least_change_taken_as_resolved": "0.45 eV"}, "hole barrier": {"bar": "missed, with an error of 0.23 eV in a change of contact in spectra, against 0.20 for predicting no change, though it met the bar in devices and, over all the spectra, for a change of channel", "least_change_taken_as_resolved": "0.45 eV"}}, "failed": {"a barrier's change between two contacts, against spectra": "an error in a change of 0.23 eV, against a bar of 0.40 and 0.20 for predicting no change, though it beat that against devices"}}, "limits": "This is an ideal, clean and static contact to an undoped sheet, unlike a metal that is evaporated straight onto one. The free sheet's edges are moved rigidly, which leaves out the contact's screening of the gap and the mixing of their states. Barriers read from transistors can be far lower. Only pure Fe, Co and Ni have spin, and no charge density wave is looked for, though a contact's free top layer can relax into one. The sheet can shift one thin slab's work function by up to about 0.3 eV.", "notes": ["its edges are moved with the potential at its middle, so once carriers enter a band that lies on one side, the barriers can be off by about 0.3 eV"], "caution": "Some of these results are doubtful; see the notes after them.", "definitions": "The electron barrier is the sheet's conduction edge less the Fermi level, and the hole barrier the Fermi level less its valence edge. The spacing is between the two facing planes of atoms. The work of separation parts the two without letting either relax.", "free_sheet": {"structure": "α", "lattice_A": [4.028, 4.028], "ionisation_energy_eV": 5.498, "electron_affinity_eV": 3.96}, "values": {"electron_barrier_eV": 0.429, "hole_barrier_eV": 1.109, "work_function_of_slab_underside_eV": 3.927, "vacuum_level_change_on_adding_sheet_eV": 1.442, "rigid_work_of_separation_J_per_m2": 5.188, "spacing_between_outer_planes_A": 1.702}, "cells": [{"contact_thickness": "6 planes", "contact_strains": [0.0047, -0.0272], "area_A2": 154.55, "weight": 0.5, "values": {"electron_barrier_eV": 0.503, "hole_barrier_eV": 1.035, "work_function_of_slab_underside_eV": 3.902, "vacuum_level_change_on_adding_sheet_eV": 1.59, "rigid_work_of_separation_J_per_m2": 5.233, "spacing_between_outer_planes_A": 1.664}, "largest_force_eV_per_A": 0.037, "structure_from_learned_potential": {"cell_A": [[0.0, 6.976, 0.0], [-22.153, -3.488, 0.0], [0.0, 0.0, 31.939]], "symbols": ["Se", "In", "Se", "In", "Se", "Se", "In", "Se", "In", "Se", "Se", "In", "Se", "In", "Se", "Se", "In", "Se", "In", "Se", "Se", "In", "Se", "In", "Se", "Se", "In", "Se", "In", "Se", "Se", "In", "Se", "In", "Se", "Se", "In", "Se", "In", "Se", "Se", "In", "Se", "In", "Se", "Se", "In", "Se", "In", "Se", "Se", "In", "Se", "In", "Se", "Mo", "Mo", "Mo", "Mo", "Mo", "Mo", "Mo", "Mo", "Mo", "Mo", "Mo", "Mo", "Mo", "Mo", "Mo", "Mo", "Mo", "Mo", "Mo", "Mo", "Mo", "Mo", "Mo", "Mo", "Mo", "Mo", "Mo", "Mo", "Mo", "Mo", "Mo", "Mo", "Mo", "Mo", "Mo", "Mo", "Mo", "Mo", "Mo", "Mo", "Mo", "Mo", "Mo", "Mo", "Mo", "Mo", "Mo", "Mo", "Mo", "Mo", "Mo", "Mo", "Mo", "Mo", "Mo", "Mo", "Mo", "Mo", "Mo", "Mo", "Mo", "Mo", "Mo", "Mo", "Mo", "Mo", "Mo", "Mo", "Mo", "Mo", "Mo", "Mo", "Mo", "Mo", "Mo", "Mo", "Mo", "Mo", "Mo", "Mo", "Mo", "Mo", "Mo", "Mo", "Mo", "Mo", "Mo", "Mo", "Mo", "Mo", "Mo", "Mo", "Mo", "Mo", "Mo", "Mo"], "positions_A": [[-29.575, 1.535, 16.133], [-30.802, 1.792, 19.043], [-29.959, 3.234, 21.286], [-28.082, 2.405, 23.219], [-30.19, 1.462, 24.6], [-25.624, 0.193, 16.105], [-26.485, 2.212, 18.502], [-26.252, 3.316, 21.181], [-24.235, 2.337, 22.694], [-25.921, 1.411, 24.551], [-27.64, 4.353, 16.906], [-28.239, 6.767, 18.249], [-28.033, 6.807, 21.83], [-26.242, 5.945, 23.691], [-28.061, 4.56, 24.939], [-22.174, -0.086, 16.901], [-23.562, 1.772, 18.444], [-22.357, 3.654, 19.962], [-20.253, 2.49, 21.592], [-21.849, 1.521, 23.525], [-24.158, 4.072, 16.193], [-26.045, 5.764, 19.912], [-23.912, 7.161, 20.816], [-22.218, 6.055, 22.558], [-23.949, 4.726, 24.039], [-18.718, -0.185, 16.202], [-17.316, 3.98, 16.756], [-18.31, 4.267, 19.16], [-15.812, 2.559, 21.626], [-18.004, 1.446, 22.621], [-20.229, 2.865, 16.223], [-20.753, 5.387, 18.832], [-19.892, 7.761, 19.493], [-17.805, 6.513, 20.727], [-19.905, 4.991, 22.412], [-12.518, 1.322, 16.941], [-12.723, 3.911, 18.118], [-13.576, 3.664, 20.537], [-11.947, 2.468, 22.547], [-14.217, 1.372, 23.442], [-14.45, 5.331, 16.18], [-15.819, 8.342, 16.842], [-15.771, 7.751, 19.45], [-13.798, 5.949, 22.29], [-16.271, 5.054, 22.504], [-8.997, 0.986, 16.234], [-7.876, 2.125, 20.14], [-9.862, 3.592, 21.002], [-7.819, 2.504, 23.798], [-10.079, 1.306, 24.217], [-10.476, 3.932, 16.172], [-11.274, 6.428, 18.448], [-11.73, 7.127, 20.979], [-9.97, 5.939, 22.865], [-12.099, 4.763, 23.964], [-2.755, 5.656, 14.692], [-1.382, 2.785, 14.803], [-0.015, -0.006, 14.71], [-5.499, 4.311, 14.7], [-4.112, 1.476, 14.814], [-8.392, 3.076, 14.74], [-6.899, 0.272, 14.824], [-12.449, 4.584, 14.718], [-11.061, 1.755, 14.837], [-9.587, -1.077, 14.743], [-15.269, 3.33, 14.758], [-13.815, 0.491, 14.823], [-18.122, 1.926, 14.779], [-16.6, -0.81, 14.833], [-20.812, 0.644, 14.83], [-19.394, -2.192, 14.718], [-0.7, 4.924, 13.264], [-21.448, -1.454, 13.266], [-20.059, 2.687, 13.217], [-3.435, 3.543, 13.198], [-2.086, 0.787, 13.198], [-6.223, 2.298, 13.262], [-4.818, -0.593, 13.266], [-10.373, 3.786, 13.204], [-8.998, 0.988, 13.226], [-7.619, 5.167, 13.21], [-13.18, 2.544, 13.283], [-11.772, -0.34, 13.286], [-15.92, 1.2, 13.298], [-14.552, -1.601, 13.225], [-18.7, -0.091, 13.243], [-17.302, 4.051, 13.29], [-20.768, 0.654, 11.618], [-19.384, -2.18, 11.618], [-17.999, 1.962, 11.618], [-1.385, 2.834, 11.618], [-22.153, 3.488, 11.618], [-4.154, 1.526, 11.618], [-2.769, 5.668, 11.618], [-8.307, 3.052, 11.618], [-6.923, 0.218, 11.618], [-5.538, 4.36, 11.618], [-11.076, 1.744, 11.618], [-9.692, -1.09, 11.618], [-13.846, 0.436, 11.618], [-12.461, 4.578, 11.618], [-16.615, -0.872, 11.618], [-15.23, 3.27, 11.618], [-18.692, -0.109, 10.081], [-17.307, 4.033, 10.081], [-15.922, 1.199, 10.081], [-21.461, -1.417, 10.081], [-20.076, 2.725, 10.081], [-2.077, 0.763, 10.081], [-0.692, 4.905, 10.081], [-6.231, 2.289, 10.081], [-4.846, -0.545, 10.081], [-3.461, 3.597, 10.081], [-9.0, 0.981, 10.081], [-7.615, 5.123, 10.081], [-11.769, -0.327, 10.081], [-10.384, 3.815, 10.081], [-14.538, -1.635, 10.081], [-13.153, 2.507, 10.081], [-16.615, -0.872, 8.385], [-15.23, 3.27, 8.385], [-13.846, 0.436, 8.385], [-19.384, -2.18, 8.385], [-17.999, 1.962, 8.385], [0.0, 0.0, 8.385], [-20.768, 0.654, 8.385], [-4.154, 1.526, 8.385], [-2.769, 5.668, 8.385], [-1.385, 2.834, 8.385], [-6.923, 0.218, 8.385], [-5.538, 4.36, 8.385], [-9.692, -1.09, 8.385], [-8.307, 3.052, 8.385], [-12.461, 4.578, 8.385], [-11.076, 1.744, 8.385], [-14.538, -1.635, 7.0], [-13.153, 2.507, 7.0], [-11.769, -0.327, 7.0], [-17.307, 4.033, 7.0], [-15.922, 1.199, 7.0], [-20.076, 2.725, 7.0], [-18.692, -0.109, 7.0], [-2.077, 0.763, 7.0], [-0.692, 4.905, 7.0], [-21.461, -1.417, 7.0], [-4.846, -0.545, 7.0], [-3.461, 3.597, 7.0], [-7.615, 5.123, 7.0], [-6.231, 2.289, 7.0], [-10.384, 3.815, 7.0], [-9.0, 0.981, 7.0]]}, "structure_after_dft": {"cell_A": [[0.0, 6.976, 0.0], [-22.153, -3.488, 0.0], [0.0, 0.0, 31.939]], "symbols": ["Se", "In", "Se", "In", "Se", "Se", "In", "Se", "In", "Se", "Se", "In", "Se", "In", "Se", "Se", "In", "Se", "In", "Se", "Se", "In", "Se", "In", "Se", "Se", "In", "Se", "In", "Se", "Se", "In", "Se", "In", "Se", "Se", "In", "Se", "In", "Se", "Se", "In", "Se", "In", "Se", "Se", "In", "Se", "In", "Se", "Se", "In", "Se", "In", "Se", "Mo", "Mo", "Mo", "Mo", "Mo", "Mo", "Mo", "Mo", "Mo", "Mo", "Mo", "Mo", "Mo", "Mo", "Mo", "Mo", "Mo", "Mo", "Mo", "Mo", "Mo", "Mo", "Mo", "Mo", "Mo", "Mo", "Mo", "Mo", "Mo", "Mo", "Mo", "Mo", "Mo", "Mo", "Mo", "Mo", "Mo", "Mo", "Mo", "Mo", "Mo", "Mo", "Mo", "Mo", "Mo", "Mo", "Mo", "Mo", "Mo", "Mo", "Mo", "Mo", "Mo", "Mo", "Mo", "Mo", "Mo", "Mo", "Mo", "Mo", "Mo", "Mo", "Mo", "Mo", "Mo", "Mo", "Mo", "Mo", "Mo", "Mo", "Mo", "Mo", "Mo", "Mo", "Mo", "Mo", "Mo", "Mo", "Mo", "Mo", "Mo", "Mo", "Mo", "Mo", "Mo", "Mo", "Mo", "Mo", "Mo", "Mo", "Mo", "Mo", "Mo", "Mo", "Mo", "Mo"], "positions_A": [[-29.576, 1.532, 16.186], [-30.773, 1.71, 19.12], [-30.136, 3.512, 21.093], [-28.302, 2.427, 22.927], [-30.389, 1.403, 24.216], [-25.659, 0.136, 16.204], [-26.741, 2.048, 18.55], [-26.358, 3.53, 20.89], [-24.479, 2.409, 22.434], [-26.147, 1.385, 24.206], [-27.606, 4.328, 17.003], [-28.507, 6.604, 18.545], [-28.16, 6.972, 21.305], [-26.484, 5.971, 23.114], [-28.387, 4.713, 24.356], [-22.177, -0.118, 16.962], [-23.774, 1.65, 18.25], [-22.528, 3.584, 19.688], [-20.364, 2.381, 21.562], [-22.1, 1.573, 23.389], [-24.166, 4.102, 16.179], [-24.896, 5.045, 18.988], [-24.12, 7.162, 20.602], [-22.508, 6.128, 22.422], [-24.228, 4.772, 23.802], [-18.713, -0.218, 16.311], [-17.289, 3.984, 16.716], [-18.256, 4.32, 19.124], [-15.964, 2.652, 21.588], [-18.116, 1.473, 22.608], [-20.246, 2.86, 16.29], [-20.706, 5.414, 19.132], [-19.848, 7.89, 19.381], [-17.71, 6.631, 20.611], [-20.218, 5.031, 21.982], [-12.553, 1.341, 16.989], [-12.451, 3.935, 18.333], [-13.754, 3.818, 20.546], [-12.174, 2.579, 22.566], [-14.44, 1.459, 23.439], [-14.355, 5.248, 16.418], [-15.82, 8.299, 16.795], [-15.678, 7.806, 19.417], [-13.98, 6.05, 22.285], [-16.461, 5.12, 22.509], [-9.002, 0.992, 16.207], [-8.939, 1.718, 19.157], [-9.945, 3.549, 20.884], [-8.129, 2.583, 22.916], [-10.238, 1.484, 24.109], [-10.538, 3.938, 16.241], [-11.157, 6.592, 18.486], [-11.935, 7.238, 20.942], [-10.164, 6.158, 22.808], [-12.258, 4.886, 23.931], [-2.779, 5.616, 14.731], [-1.383, 2.798, 14.821], [0.013, 0.002, 14.718], [-5.505, 4.305, 14.722], [-4.129, 1.476, 14.842], [-8.396, 3.069, 14.773], [-6.887, 0.28, 14.843], [-12.475, 4.612, 14.707], [-11.092, 1.756, 14.839], [-9.611, -1.106, 14.782], [-15.241, 3.355, 14.771], [-13.83, 0.428, 14.845], [-18.108, 1.915, 14.815], [-16.582, -0.811, 14.828], [-20.789, 0.633, 14.858], [-19.376, -2.178, 14.732], [-0.699, 4.911, 13.295], [-21.454, -1.43, 13.284], [-20.072, 2.701, 13.299], [-3.445, 3.56, 13.278], [-2.082, 0.758, 13.282], [-6.226, 2.287, 13.283], [-4.831, -0.583, 13.288], [-10.377, 3.803, 13.277], [-8.996, 0.982, 13.312], [-7.61, 5.15, 13.295], [-13.178, 2.548, 13.304], [-11.789, -0.32, 13.288], [-15.918, 1.21, 13.341], [-14.556, -1.61, 13.296], [-18.695, -0.098, 13.316], [-17.308, 4.043, 13.321], [-20.768, 0.654, 11.673], [-19.384, -2.18, 11.673], [-17.999, 1.962, 11.673], [-1.385, 2.834, 11.673], [-22.153, 3.488, 11.673], [-4.154, 1.526, 11.673], [-2.769, 5.668, 11.673], [-8.307, 3.052, 11.673], [-6.923, 0.218, 11.673], [-5.538, 4.36, 11.673], [-11.076, 1.744, 11.673], [-9.692, -1.09, 11.673], [-13.846, 0.436, 11.673], [-12.461, 4.578, 11.673], [-16.615, -0.872, 11.673], [-15.23, 3.27, 11.673], [-18.692, -0.109, 10.16], [-17.307, 4.033, 10.16], [-15.922, 1.199, 10.16], [-21.461, -1.417, 10.16], [-20.076, 2.725, 10.16], [-2.077, 0.763, 10.16], [-0.692, 4.905, 10.16], [-6.231, 2.289, 10.16], [-4.846, -0.545, 10.16], [-3.461, 3.597, 10.16], [-9.0, 0.981, 10.16], [-7.615, 5.123, 10.16], [-11.769, -0.327, 10.16], [-10.384, 3.815, 10.16], [-14.538, -1.635, 10.16], [-13.153, 2.507, 10.16], [-16.615, -0.872, 8.494], [-15.23, 3.27, 8.494], [-13.846, 0.436, 8.494], [-19.384, -2.18, 8.494], [-17.999, 1.962, 8.494], [0.0, 0.0, 8.494], [-20.768, 0.654, 8.494], [-4.154, 1.526, 8.494], [-2.769, 5.668, 8.494], [-1.385, 2.834, 8.494], [-6.923, 0.218, 8.494], [-5.538, 4.36, 8.494], [-9.692, -1.09, 8.494], [-8.307, 3.052, 8.494], [-12.461, 4.578, 8.494], [-11.076, 1.744, 8.494], [-14.538, -1.635, 7.106], [-13.153, 2.507, 7.106], [-11.769, -0.327, 7.106], [-17.307, 4.033, 7.106], [-15.922, 1.199, 7.106], [-20.076, 2.725, 7.106], [-18.692, -0.109, 7.106], [-2.077, 0.763, 7.106], [-0.692, 4.905, 7.106], [-21.461, -1.417, 7.106], [-4.846, -0.545, 7.106], [-3.461, 3.597, 7.106], [-7.615, 5.123, 7.106], [-6.231, 2.289, 7.106], [-10.384, 3.815, 7.106], [-9.0, 0.981, 7.106]]}}, {"contact_thickness": "7 planes", "contact_strains": [0.0047, -0.0272], "area_A2": 154.55, "weight": 0.5, "values": {"electron_barrier_eV": 0.355, "hole_barrier_eV": 1.182, "work_function_of_slab_underside_eV": 3.952, "vacuum_level_change_on_adding_sheet_eV": 1.294, "rigid_work_of_separation_J_per_m2": 5.143, "spacing_between_outer_planes_A": 1.739}, "largest_force_eV_per_A": 0.019, "structure_from_learned_potential": {"cell_A": [[0.0, 6.976, 0.0], [-22.153, -3.488, 0.0], [0.0, 0.0, 33.647]], "symbols": ["Se", "In", "Se", "In", "Se", "Se", "In", "Se", "In", "Se", "Se", "In", "Se", "In", "Se", "Se", "In", "Se", "In", "Se", "Se", "In", "Se", "In", "Se", "Se", "In", "Se", "In", "Se", "Se", "In", "Se", "In", "Se", "Se", "In", "Se", "In", "Se", "Se", "In", "Se", "In", "Se", "Se", "In", "Se", "In", "Se", "Se", "In", "Se", "In", "Se", "Mo", "Mo", "Mo", "Mo", "Mo", "Mo", "Mo", "Mo", "Mo", "Mo", "Mo", "Mo", "Mo", "Mo", "Mo", "Mo", "Mo", "Mo", "Mo", "Mo", "Mo", "Mo", "Mo", "Mo", "Mo", "Mo", "Mo", "Mo", "Mo", "Mo", "Mo", "Mo", "Mo", "Mo", "Mo", "Mo", "Mo", "Mo", "Mo", "Mo", "Mo", "Mo", "Mo", "Mo", "Mo", "Mo", "Mo", "Mo", "Mo", "Mo", "Mo", "Mo", "Mo", "Mo", "Mo", "Mo", "Mo", "Mo", "Mo", "Mo", "Mo", "Mo", "Mo", "Mo", "Mo", "Mo", "Mo", "Mo", "Mo", "Mo", "Mo", "Mo", "Mo", "Mo", "Mo", "Mo", "Mo", "Mo", "Mo", "Mo", "Mo", "Mo", "Mo", "Mo", "Mo", "Mo", "Mo", "Mo", "Mo", "Mo", "Mo", "Mo", "Mo", "Mo", "Mo", "Mo", "Mo", "Mo", "Mo", "Mo", "Mo", "Mo", "Mo", "Mo", "Mo", "Mo", "Mo", "Mo", "Mo", "Mo", "Mo", "Mo"], "positions_A": [[-40.877, 3.464, 17.703], [-41.629, 5.737, 20.178], [-42.016, 6.504, 22.743], [-40.253, 5.431, 24.815], [-42.36, 4.101, 25.651], [-37.361, 3.223, 18.509], [-38.977, 4.558, 20.403], [-38.182, 5.595, 23.082], [-36.311, 5.142, 25.067], [-38.383, 4.246, 26.524], [-39.357, 7.332, 17.807], [-37.903, 7.841, 21.698], [-40.096, 9.299, 21.555], [-38.037, 8.825, 25.579], [-40.402, 7.805, 25.906], [-33.925, 3.153, 17.696], [-34.859, 4.369, 20.819], [-34.364, 6.215, 22.948], [-32.404, 5.074, 24.422], [-34.12, 3.992, 26.131], [-35.676, 6.25, 18.072], [-35.78, 8.418, 19.976], [-36.437, 9.477, 23.506], [-34.406, 8.546, 25.036], [-36.137, 7.342, 26.647], [-30.363, 2.859, 18.507], [-31.906, 4.592, 19.998], [-30.521, 6.541, 21.439], [-28.37, 5.19, 23.126], [-29.969, 4.25, 25.088], [-32.385, 7.131, 17.847], [-33.033, 7.784, 20.964], [-32.101, 9.913, 22.417], [-30.338, 8.796, 24.074], [-32.048, 7.497, 25.64], [-26.988, 2.884, 17.776], [-25.398, 6.984, 18.342], [-26.375, 6.97, 20.808], [-23.954, 5.331, 23.475], [-26.176, 4.214, 24.315], [-28.533, 5.969, 17.889], [-28.729, 8.105, 20.23], [-27.863, 10.475, 21.073], [-25.956, 9.155, 22.54], [-28.037, 7.679, 24.041], [-20.688, 4.072, 18.564], [-20.33, 6.36, 20.126], [-21.756, 6.508, 22.302], [-20.291, 5.298, 24.259], [-22.419, 4.143, 25.31], [-22.256, 7.457, 18.422], [-23.743, 10.065, 18.872], [-23.703, 10.247, 21.458], [-21.968, 8.805, 23.982], [-24.396, 7.798, 24.382], [-2.77, 5.784, 16.396], [-1.358, 2.925, 16.37], [0.052, 0.041, 16.391], [-5.555, 4.365, 16.36], [-4.306, 1.585, 16.391], [-8.298, 3.041, 16.313], [-6.948, 0.233, 16.444], [-12.36, 4.422, 16.416], [-11.112, 1.76, 16.348], [-9.667, -1.164, 16.442], [-15.212, 3.288, 16.306], [-13.868, 0.504, 16.447], [-17.992, 1.958, 16.302], [-16.594, -0.884, 16.442], [-20.796, 0.614, 16.354], [-19.302, -2.239, 16.437], [-0.708, 4.929, 14.855], [-21.469, -1.431, 14.88], [-20.068, 2.69, 14.881], [-3.469, 3.637, 14.893], [-2.075, 0.79, 14.897], [-6.215, 2.262, 14.794], [-4.847, -0.507, 14.837], [-10.393, 3.844, 14.782], [-9.018, 1.004, 14.875], [-7.589, 5.097, 14.867], [-13.126, 2.464, 14.801], [-11.784, -0.348, 14.835], [-15.945, 1.222, 14.862], [-14.533, -1.645, 14.878], [-18.69, -0.159, 14.804], [-17.314, 4.063, 14.812], [-20.768, 0.654, 13.243], [-19.384, -2.18, 13.243], [-17.999, 1.962, 13.243], [-1.385, 2.834, 13.243], [-22.153, 3.488, 13.243], [-4.154, 1.526, 13.243], [-2.769, 5.668, 13.243], [-8.307, 3.052, 13.243], [-6.923, 0.218, 13.243], [-5.538, 4.36, 13.243], [-11.076, 1.744, 13.243], [-9.692, -1.09, 13.243], [-13.846, 0.436, 13.243], [-12.461, 4.578, 13.243], [-16.615, -0.872, 13.243], [-15.23, 3.27, 13.243], [-18.692, -0.109, 11.651], [-17.307, 4.033, 11.651], [-15.922, 1.199, 11.651], [-21.461, -1.417, 11.651], [-20.076, 2.725, 11.651], [-2.077, 0.763, 11.651], [-0.692, 4.905, 11.651], [-6.231, 2.289, 11.651], [-4.846, -0.545, 11.651], [-3.461, 3.597, 11.651], [-9.0, 0.981, 11.651], [-7.615, 5.123, 11.651], [-11.769, -0.327, 11.651], [-10.384, 3.815, 11.651], [-14.538, -1.635, 11.651], [-13.153, 2.507, 11.651], [-16.615, -0.872, 10.072], [-15.23, 3.27, 10.072], [-13.846, 0.436, 10.072], [-19.384, -2.18, 10.072], [-17.999, 1.962, 10.072], [0.0, 0.0, 10.072], [-20.768, 0.654, 10.072], [-4.154, 1.526, 10.072], [-2.769, 5.668, 10.072], [-1.385, 2.834, 10.072], [-6.923, 0.218, 10.072], [-5.538, 4.36, 10.072], [-9.692, -1.09, 10.072], [-8.307, 3.052, 10.072], [-12.461, 4.578, 10.072], [-11.076, 1.744, 10.072], [-14.538, -1.635, 8.395], [-13.153, 2.507, 8.395], [-11.769, -0.327, 8.395], [-17.307, 4.033, 8.395], [-15.922, 1.199, 8.395], [-20.076, 2.725, 8.395], [-18.692, -0.109, 8.395], [-2.077, 0.763, 8.395], [-0.692, 4.905, 8.395], [-21.461, -1.417, 8.395], [-4.846, -0.545, 8.395], [-3.461, 3.597, 8.395], [-7.615, 5.123, 8.395], [-6.231, 2.289, 8.395], [-10.384, 3.815, 8.395], [-9.0, 0.981, 8.395], [-12.461, 4.578, 7.0], [-11.076, 1.744, 7.0], [-9.692, -1.09, 7.0], [-15.23, 3.27, 7.0], [-13.846, 0.436, 7.0], [-17.999, 1.962, 7.0], [-16.615, -0.872, 7.0], [-22.153, 3.488, 7.0], [-20.768, 0.654, 7.0], [-19.384, -2.18, 7.0], [-2.769, 5.668, 7.0], [-1.385, 2.834, 7.0], [-5.538, 4.36, 7.0], [-4.154, 1.526, 7.0], [-8.307, 3.052, 7.0], [-6.923, 0.218, 7.0]]}, "structure_after_dft": {"cell_A": [[0.0, 6.976, 0.0], [-22.153, -3.488, 0.0], [0.0, 0.0, 33.647]], "symbols": ["Se", "In", "Se", "In", "Se", "Se", "In", "Se", "In", "Se", "Se", "In", "Se", "In", "Se", "Se", "In", "Se", "In", "Se", "Se", "In", "Se", "In", "Se", "Se", "In", "Se", "In", "Se", "Se", "In", "Se", "In", "Se", "Se", "In", "Se", "In", "Se", "Se", "In", "Se", "In", "Se", "Se", "In", "Se", "In", "Se", "Se", "In", "Se", "In", "Se", "Mo", "Mo", "Mo", "Mo", "Mo", "Mo", "Mo", "Mo", "Mo", "Mo", "Mo", "Mo", "Mo", "Mo", "Mo", "Mo", "Mo", "Mo", "Mo", "Mo", "Mo", "Mo", "Mo", "Mo", "Mo", "Mo", "Mo", "Mo", "Mo", "Mo", "Mo", "Mo", "Mo", "Mo", "Mo", "Mo", "Mo", "Mo", "Mo", "Mo", "Mo", "Mo", "Mo", "Mo", "Mo", "Mo", "Mo", "Mo", "Mo", "Mo", "Mo", "Mo", "Mo", "Mo", "Mo", "Mo", "Mo", "Mo", "Mo", "Mo", "Mo", "Mo", "Mo", "Mo", "Mo", "Mo", "Mo", "Mo", "Mo", "Mo", "Mo", "Mo", "Mo", "Mo", "Mo", "Mo", "Mo", "Mo", "Mo", "Mo", "Mo", "Mo", "Mo", "Mo", "Mo", "Mo", "Mo", "Mo", "Mo", "Mo", "Mo", "Mo", "Mo", "Mo", "Mo", "Mo", "Mo", "Mo", "Mo", "Mo", "Mo", "Mo", "Mo", "Mo", "Mo", "Mo", "Mo", "Mo", "Mo", "Mo", "Mo", "Mo"], "positions_A": [[-40.867, 3.477, 17.646], [-41.52, 5.687, 20.092], [-41.997, 6.477, 22.617], [-40.272, 5.398, 24.578], [-42.34, 4.076, 25.526], [-37.31, 3.154, 18.464], [-38.838, 4.577, 20.395], [-38.074, 5.665, 23.008], [-36.388, 5.198, 25.122], [-38.483, 4.218, 26.401], [-39.308, 7.317, 17.958], [-37.817, 7.851, 21.498], [-39.98, 9.351, 21.631], [-38.057, 8.853, 25.383], [-40.36, 7.742, 25.766], [-33.897, 3.167, 17.613], [-34.93, 4.254, 21.05], [-34.334, 6.303, 22.924], [-32.437, 5.158, 24.436], [-34.195, 4.005, 26.046], [-35.616, 6.13, 18.048], [-35.67, 8.3, 19.737], [-36.438, 9.498, 23.334], [-34.418, 8.571, 24.864], [-36.156, 7.441, 26.541], [-30.362, 2.926, 18.521], [-31.993, 4.693, 19.956], [-30.666, 6.756, 21.492], [-28.273, 5.142, 23.473], [-30.095, 4.147, 25.126], [-32.28, 7.156, 18.014], [-33.085, 7.85, 20.965], [-32.283, 10.01, 22.402], [-30.439, 8.731, 23.915], [-32.083, 7.559, 25.622], [-26.969, 2.831, 17.952], [-25.451, 6.947, 18.326], [-26.533, 7.12, 20.736], [-23.941, 5.241, 23.436], [-26.092, 4.053, 24.459], [-28.583, 5.991, 17.911], [-28.884, 8.318, 20.257], [-28.039, 10.657, 21.264], [-26.005, 9.181, 22.471], [-28.074, 7.683, 24.085], [-20.634, 4.058, 18.606], [-20.153, 6.33, 20.127], [-21.688, 6.422, 22.222], [-20.224, 5.251, 24.185], [-22.355, 4.048, 25.211], [-22.219, 7.399, 18.473], [-23.666, 9.954, 18.764], [-23.802, 10.315, 21.366], [-21.962, 8.729, 23.818], [-24.395, 7.707, 24.235], [-2.847, 5.76, 16.357], [-1.375, 2.964, 16.374], [0.141, 0.038, 16.358], [-5.551, 4.406, 16.3], [-4.32, 1.499, 16.392], [-8.354, 3.013, 16.271], [-6.885, 0.208, 16.438], [-12.259, 4.367, 16.465], [-11.252, 1.948, 16.419], [-9.606, -1.218, 16.42], [-15.212, 3.286, 16.283], [-13.912, 0.488, 16.381], [-17.962, 2.036, 16.277], [-16.583, -0.988, 16.41], [-20.865, 0.572, 16.328], [-19.265, -2.313, 16.451], [-0.706, 4.941, 14.829], [-21.474, -1.419, 14.837], [-20.076, 2.706, 14.824], [-3.47, 3.624, 14.861], [-2.069, 0.796, 14.88], [-6.227, 2.27, 14.799], [-4.851, -0.512, 14.793], [-10.393, 3.823, 14.738], [-9.009, 0.986, 14.82], [-7.596, 5.103, 14.803], [-13.144, 2.49, 14.746], [-11.764, -0.334, 14.871], [-15.939, 1.218, 14.802], [-14.524, -1.648, 14.817], [-18.694, -0.139, 14.848], [-17.304, 4.042, 14.769], [-20.768, 0.654, 13.243], [-19.384, -2.18, 13.243], [-17.999, 1.962, 13.243], [-1.385, 2.834, 13.243], [-22.153, 3.488, 13.243], [-4.154, 1.526, 13.243], [-2.769, 5.668, 13.243], [-8.307, 3.052, 13.243], [-6.923, 0.218, 13.243], [-5.538, 4.36, 13.243], [-11.076, 1.744, 13.243], [-9.692, -1.09, 13.243], [-13.846, 0.436, 13.243], [-12.461, 4.578, 13.243], [-16.615, -0.872, 13.243], [-15.23, 3.27, 13.243], [-18.692, -0.109, 11.669], [-17.307, 4.033, 11.669], [-15.922, 1.199, 11.669], [-21.461, -1.417, 11.669], [-20.076, 2.725, 11.669], [-2.077, 0.763, 11.669], [-0.692, 4.905, 11.669], [-6.231, 2.289, 11.669], [-4.846, -0.545, 11.669], [-3.461, 3.597, 11.669], [-9.0, 0.981, 11.669], [-7.615, 5.123, 11.669], [-11.769, -0.327, 11.669], [-10.384, 3.815, 11.669], [-14.538, -1.635, 11.669], [-13.153, 2.507, 11.669], [-16.615, -0.872, 10.084], [-15.23, 3.27, 10.084], [-13.846, 0.436, 10.084], [-19.384, -2.18, 10.084], [-17.999, 1.962, 10.084], [0.0, 0.0, 10.084], [-20.768, 0.654, 10.084], [-4.154, 1.526, 10.084], [-2.769, 5.668, 10.084], [-1.385, 2.834, 10.084], [-6.923, 0.218, 10.084], [-5.538, 4.36, 10.084], [-9.692, -1.09, 10.084], [-8.307, 3.052, 10.084], [-12.461, 4.578, 10.084], [-11.076, 1.744, 10.084], [-14.538, -1.635, 8.465], [-13.153, 2.507, 8.465], [-11.769, -0.327, 8.465], [-17.307, 4.033, 8.465], [-15.922, 1.199, 8.465], [-20.076, 2.725, 8.465], [-18.692, -0.109, 8.465], [-2.077, 0.763, 8.465], [-0.692, 4.905, 8.465], [-21.461, -1.417, 8.465], [-4.846, -0.545, 8.465], [-3.461, 3.597, 8.465], [-7.615, 5.123, 8.465], [-6.231, 2.289, 8.465], [-10.384, 3.815, 8.465], [-9.0, 0.981, 8.465], [-12.461, 4.578, 7.058], [-11.076, 1.744, 7.058], [-9.692, -1.09, 7.058], [-15.23, 3.27, 7.058], [-13.846, 0.436, 7.058], [-17.999, 1.962, 7.058], [-16.615, -0.872, 7.058], [-22.153, 3.488, 7.058], [-20.768, 0.654, 7.058], [-19.384, -2.18, 7.058], [-2.769, 5.668, 7.058], [-1.385, 2.834, 7.058], [-5.538, 4.36, 7.058], [-4.154, 1.526, 7.058], [-8.307, 3.052, 7.058], [-6.923, 0.218, 7.058]]}}], "notes_on_the_results": {"notes": ["in the first cell, the atoms of the sheet's lowest plane lie from 1.39 to 2.21 Å over the contact's top plane, and the barriers are means over places that differ by up to 0.43 eV", "in the second cell, the atoms of the sheet's lowest plane lie from 1.24 to 2.24 Å over the contact's top plane, and the barriers are means over places that differ by up to 0.64 eV", "the sheet is polar, so its ionisation energy and affinity are those of the side that faces the contact; on the free sheet's far side the vacuum level differs from that side's by +1.36 eV, in r²SCAN", "a bond in the sheet has changed by over 10%, so the barriers only say where the free sheet's edges would lie"]}, "run_times": ["starting structure from the learned potential PET-MAD, 2 runs (151 to 167 atoms): 177 to 197 s each on 16 vCPUs (AMD EPYC).", "r²SCAN+rVV10 relaxation in our DFT code, 3 runs (151 to 167 atoms): 4,012 to 5,501 s each on 60 vCPUs (AMD EPYC, Intel Xeon).", "r²SCAN+rVV10 single point in our DFT code, 2 runs (151 to 167 atoms): 527 to 581 s each on 60 vCPUs (Intel Xeon).", "r²SCAN+rVV10 single points on the whole and its two parts in our DFT code, 2 runs (151 to 167 atoms): 574 to 723 s each on 60 vCPUs (Intel Xeon)."]}